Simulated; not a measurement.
{"formula": "C9H12O5", "space_group": "P2_1", "property": "electric field gradients and quadrupole couplings", "method": {"name": "r²SCAN+rVV10", "program": "dft", "known_error": "In our tests on 74 crystals, 83 quadrupole couplings of various elements lay typically 10% from the measured ones, and within 25% four times in five, though small ones can be far off."}, "notes": ["The gradients are for atoms at rest. Vzz is the tensor's principal value of largest size. A coupling is the size of eQVzz/h, for the isotope's tabulated quadrupole moment Q (Stone, IAEA, INDC(NDS)-0833, 2021). A site's number counts its element's sites in the structure's order.", "Our tests had no ²H. Where water or a CH₃, NH₃ or NH₄ group turns, a measured coupling is an average, and can be far smaller.", "The remaining notes are on the crystal's structure and ground state.", "In a crystal of molecules, the gap in r²SCAN+rVV10 was typically 35 to 45% narrower than by G₀W₀ in our tests."], "caution": "Some of these results are doubtful; see the notes after them.", "values": {"sites": {"C1": {"Vzz_1e21_V_per_m2": 4.67, "asymmetry": 0.18}, "C2": {"Vzz_1e21_V_per_m2": 3.85, "asymmetry": 0.13}, "C3": {"Vzz_1e21_V_per_m2": 3.67, "asymmetry": 0.25}, "C4": {"Vzz_1e21_V_per_m2": 1.07, "asymmetry": 0.72}, "C5": {"Vzz_1e21_V_per_m2": -3.83, "asymmetry": 0.93}, "C6": {"Vzz_1e21_V_per_m2": 1.07, "asymmetry": 0.75}, "C7": {"Vzz_1e21_V_per_m2": 4.74, "asymmetry": 0.26}, "C8": {"Vzz_1e21_V_per_m2": -3.91, "asymmetry": 0.88}, "C9": {"Vzz_1e21_V_per_m2": 1.16, "asymmetry": 0.47}, "H1": {"Vzz_1e21_V_per_m2": 2.64, "asymmetry": 0.08, "isotope": "2H", "quadrupole_coupling_size_MHz": 0.183, "highest_NQR_line_MHz": 0.141}, "H2": {"Vzz_1e21_V_per_m2": 2.68, "asymmetry": 0.1, "isotope": "2H", "quadrupole_coupling_size_MHz": 0.185, "highest_NQR_line_MHz": 0.143}, "H3": {"Vzz_1e21_V_per_m2": 2.74, "asymmetry": 0.04, "isotope": "2H", "quadrupole_coupling_size_MHz": 0.189, "highest_NQR_line_MHz": 0.144}, "H4": {"Vzz_1e21_V_per_m2": 2.67, "asymmetry": 0.04, "isotope": "2H", "quadrupole_coupling_size_MHz": 0.185, "highest_NQR_line_MHz": 0.14}, "H5": {"Vzz_1e21_V_per_m2": 2.63, "asymmetry": 0.08, "isotope": "2H", "quadrupole_coupling_size_MHz": 0.181, "highest_NQR_line_MHz": 0.14}, "H6": {"Vzz_1e21_V_per_m2": 2.72, "asymmetry": 0.04, "isotope": "2H", "quadrupole_coupling_size_MHz": 0.188, "highest_NQR_line_MHz": 0.143}, "H7": {"Vzz_1e21_V_per_m2": 2.65, "asymmetry": 0.03, "isotope": "2H", "quadrupole_coupling_size_MHz": 0.183, "highest_NQR_line_MHz": 0.139}, "H8": {"Vzz_1e21_V_per_m2": 2.83, "asymmetry": 0.04, "isotope": "2H", "quadrupole_coupling_size_MHz": 0.196, "highest_NQR_line_MHz": 0.149}, "H9": {"Vzz_1e21_V_per_m2": 2.76, "asymmetry": 0.01, "isotope": "2H", "quadrupole_coupling_size_MHz": 0.191, "highest_NQR_line_MHz": 0.144}, "H10": {"Vzz_1e21_V_per_m2": 2.69, "asymmetry": 0.08, "isotope": "2H", "quadrupole_coupling_size_MHz": 0.186, "highest_NQR_line_MHz": 0.143}, "H11": {"Vzz_1e21_V_per_m2": 2.73, "asymmetry": 0.02, "isotope": "2H", "quadrupole_coupling_size_MHz": 0.189, "highest_NQR_line_MHz": 0.143}, "H12": {"Vzz_1e21_V_per_m2": 2.75, "asymmetry": 0.04, "isotope": "2H", "quadrupole_coupling_size_MHz": 0.19, "highest_NQR_line_MHz": 0.144}, "O1": {"Vzz_1e21_V_per_m2": 18.6, "asymmetry": 0.98, "isotope": "17O", "quadrupole_coupling_size_MHz": 11.5, "highest_NQR_line_MHz": 3.05}, "O2": {"Vzz_1e21_V_per_m2": 15.3, "asymmetry": 0.37, "Vzz_axis": "at 34° to its shortest bond (to C)", "isotope": "17O", "quadrupole_coupling_size_MHz": 9.48, "highest_NQR_line_MHz": 2.77}, "O3": {"Vzz_1e21_V_per_m2": -15.1, "asymmetry": 0.02, "Vzz_axis": "at 89° to its shortest bond (to C)", "isotope": "17O", "quadrupole_coupling_size_MHz": 9.33, "highest_NQR_line_MHz": 2.8}, "O4": {"Vzz_1e21_V_per_m2": -14.4, "asymmetry": 0.05, "Vzz_axis": "at 89° to its shortest bond (to C)", "isotope": "17O", "quadrupole_coupling_size_MHz": 8.91, "highest_NQR_line_MHz": 2.67}, "O5": {"Vzz_1e21_V_per_m2": 14.2, "asymmetry": 0.46, "Vzz_axis": "at 36° to its shortest bond (to C)", "isotope": "17O", "quadrupole_coupling_size_MHz": 8.81, "highest_NQR_line_MHz": 2.54}}}, "structure": {"cell": {"a": 9.828, "b": 4.425, "c": 10.643, "beta": 108.88}, "sites": [["C", "2a", 0.0169, 0, 0.1557], ["C", "2a", 0.1227, 0.1022, 0.2857], ["C", "2a", 0.1685, 0.8475, 0.4916], ["C", "2a", 0.1991, 0.9893, 0.6272], ["C", "2a", 0.2201, 0.6263, 0.978], ["C", "2a", 0.2698, 0.9492, 0.3174], ["C", "2a", 0.3106, 0.8725, 0.4633], ["C", "2a", 0.327, 0.1886, 0.6411], ["C", "2a", 0.3499, 0.8091, 0.985], ["H", "2a", 0.0102, 0.261, 0.8409], ["H", "2a", 0.06, 0.0395, 0.0747], ["H", "2a", 0.1101, 0.1214, 0.6384], ["H", "2a", 0.1324, 0.3485, 0.2831], ["H", "2a", 0.1286, 0.6153, 0.4864], ["H", "2a", 0.2284, 0.8184, 0.7052], ["H", "2a", 0.2624, 0.7405, 0.2606], ["H", "2a", 0.32, 1.0337, 0.9435], ["H", "2a", 0.3495, 0.0923, 0.2953], ["H", "2a", 0.38, 0.6758, 0.4923], ["H", "2a", 0.4058, 0.695, 0.9247], ["H", "2a", 0.4209, 0.8229, 0.0872], ["O", "2a", 0.0684, 0.0299, 0.3927], ["O", "2a", 0.1112, 0.68, 0.8658], ["O", "2a", 0.2116, 0.4446, 0.0607], ["O", "2a", 0.3773, 0.3841, 0.7222], ["O", "2a", 0.385, 0.125, 0.5451]], "relaxed_in": "r²SCAN+rVV10", "starting_structure": "a measured one from the Crystallography Open Database"}, "ground_state": {"method": "r²SCAN+rVV10", "program": "dft", "energy_above_hull_meV_per_atom": 193, "magnetic_order": "none"}, "notes_on_the_results": {"notes": ["By Löwdin's projections, O1's p orbital along the axis of Vzz holds 1.24 electrons, and the two across it 1.76 each on average; O2's p orbital along the axis of Vzz holds 1.27 electrons, and the two across it 1.71 each on average; O3's p orbital along the axis of Vzz holds 1.82 electrons, and the two across it 1.48 each on average. These counts move charge from anions to cations, so they compare only between sites with like neighbours, and to about 0.03 electron. In our tests such counts followed large changes of a gradient, but not always those of about 10%.", "Where the asymmetry is near 1, Vzz's sign and axis say little.", "The remaining notes are on the crystal's structure and ground state.", "Its volume ends 8% smaller than in the measured structure from which it began. The calculation leaves out thermal and zero-point expansion."]}, "run_times": {"this_property": ["r²SCAN+rVV10 single point with electric field gradients (52 atoms, 100 k-points): 27 s on 16 vCPUs (Intel Xeon).", "r²SCAN+rVV10 single point (52 atoms, 100 k-points): 33 s on 16 vCPUs (Intel Xeon).", "Together these used 16 vCPU-minutes."]}}